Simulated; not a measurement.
{"material": "amorphous SiO₂/largely crystalline HfO₂ with an oxide layer of 50% Dy and 50% Sm", "family": "dipole layers between amorphous silica and largely crystalline hafnia", "design": {"dopant": "Dy", "codopant": "Sm", "share": 50}, "added_cations_1e14_per_cm2": {"Dy": 3.63, "Sm": 3.63}, "method": "Learned potentials made this structure. NEP89 quenched the two films, and PET-MAD relaxed them, and then, with every mass set to 25 u, melted the middle of the stack at 5000 K, held it at 3200 K for 4.5 ps, cooled it to 1400 K in 9 ps and then to 100 K, and relaxed it. r²SCAN in our DFT code at 500 eV (PAW, Γ point, dipole correction) then relaxed it for up to 12 steps, towards 0.12 eV/Å. Atoms tagged 0 stayed where the potentials put them, and those tagged 2 moved as one body. The undoped stacks' and crystalline oxides' values were calculated beforehand in our DFT code, with the same PAW files. A threshold shift is the vacuum step of a blank, which is the same stack with a layer of HfO₂, less this stack's. The learned potential is poor for open 4f shells, so it melted Y in place of Dy, and only the DFT relaxation tells the two apart. There Dy is trivalent, with its 4f electrons held in the core, so their levels are left out of the gap. The learned potential is poor for open 4f shells, so it melted Y in place of Sm, and only the DFT relaxation tells the two apart. There Sm is trivalent, with its 4f electrons held in the core, so their levels are left out of the gap.", "check_against_measurements": "This method missed its check: for six elements, differences between mean shifts were 0.32 V off, where 0.25 was allowed and predicting no change gives 0.44. That supports a large change's direction, and not its size. The other quantities are unchecked. Measured with Dy alone, in other stacks: about −0.25 V from a 1 nm cap, of which an unknown share reached the interface (Van Elshocht et al., Journal of Vacuum Science and Technology B 27, 209, 2009). No measured shift was compared for Sm.", "limits": "There is no silicon channel, gate metal or fixed charge, and the layer was put at the interface by hand. The potentials have no explicit long-range electrostatics. PET-MAD's energies favour large dipoles more than r²SCAN's do, so it probably exaggerates differences between layers. The slab's free faces can set its gap. The melt's height is fixed by an assumed volume for each oxide, which the added thickness mostly repeats.", "note": "This is one small glass. Its step scatters from glass to glass by 0.6 to 1.2 V, depending on the layer, so only the mean of many is a prediction. A state's shares are as our DFT code divides it among the atoms, and another division would give other shares.", "caution": "Some of these results are doubtful; see the notes after them.", "zero_of_the_shifts": "The blank only adds HfO₂ to HfO₂, which should shift nothing, yet its vacuum step lies 0.26 ± 0.05 V from that of the stack with no layer, for an unknown cause. So the zero of these shifts is unsure by about that much, and those from the blank were mostly more negative than the measured ones.", "threshold_shift_of_all_cells_V": {"mean": -0.524, "standard_error": 0.077, "cells": 128, "mean_from_the_stack_with_no_layer": -0.259}, "r2SCAN": {"vacuum_step_hafnia_less_silica_eV": -1.778, "slab_gap_eV": 3.851, "highest_filled_state_shares": {"O": 0.95, "Si": 0.02, "Hf": 0.01, "Sm": 0.01, "Dy": 0.01}, "lowest_empty_state_shares": {"O": 0.39, "Si": 0.0, "Hf": 0.61, "Sm": 0.0, "Dy": 0.0}, "threshold_shift_V": 0.488, "largest_force_left_eV_per_angstrom": 0.105, "dopants": {"Dy": {"effective_coordination_number": 5.15, "oxygen_bond_angstrom": 2.246, "share_of_its_oxygens_on_Si": 0.16, "share_of_its_oxygens_on_Hf": 0.68}, "Sm": {"effective_coordination_number": 5.14, "oxygen_bond_angstrom": 2.333, "share_of_its_oxygens_on_Si": 0.5, "share_of_its_oxygens_on_Hf": 0.55}}, "Si_O_Si_bridges": 42, "oxygens_on_one_Si": 12, "O_O_bonds": 0}, "structure_from_the_learned_potentials": {"cell_angstrom": [10.5, 10.5, 30.0], "elements": "O Si O Si O O O Si Si Si Si O O O O O O O Si O O O O O O O O Si Si O O O Si Si Si Si O O O O O Si O Si Si O O Si O O O Si Si Si O O Si O O O O O O O O O O Si Si O O Si O O O Hf Hf O O O O Hf Hf O O Hf O O O Hf Hf O Hf O O O O O O Hf Hf Hf O Hf Hf O O O O O O O O O Hf Hf Hf O O O O Hf Hf O O O Hf O O Hf O Hf Hf O Hf O O O O Hf O O O O Sm O O O O Dy Dy Sm O O O O O Sm Sm O Dy O Dy O", "tags": "00011100100010000111001100100010110000110000111000011111110011111011111012211122112222122111112111222211121111111112222122222211112121212212222211111111111111111111", "positions_angstrom": [[5.39, 8.342, 6.124], [2.246, 3.444, 6.208], [2.34, 6.485, 8.192], [3.594, 8.998, 11.128], [0.69, 4.925, 11.894], [6.222, 8.612, 14.268], [1.194, 2.421, 5.49], [0.856, 8.887, 6.706], [7.415, 4.252, 10.343], [4.861, 2.137, 6.822], [2.404, 6.354, 6.563], [0.125, 1.775, 7.815], [9.727, 9.517, 10.622], [1.341, 10.381, 6.269], [5.27, 7.155, 8.44], [6.27, 3.005, 6.834], [5.158, 4.375, 8.683], [3.99, 2.724, 10.723], [2.832, 1.623, 11.048], [4.891, 3.193, 13.261], [3.773, 2.955, 5.915], [7.704, 4.504, 8.718], [9.503, 0.993, 12.563], [7.356, 2.864, 13.244], [3.962, 6.274, 6.194], [1.108, 8.76, 8.304], [2.489, 8.057, 10.412], [6.443, 4.4, 7.687], [5.823, 9.786, 6.738], [7.312, 9.922, 6.149], [7.472, 0.284, 10.661], [1.628, 7.661, 5.968], [6.255, 4.102, 13.067], [1.219, 5.175, 13.439], [0.986, 2.712, 8.795], [5.941, 8.342, 9.295], [6.418, 5.698, 6.695], [5.719, 9.681, 8.366], [3.268, 0.075, 10.916], [8.404, 9.254, 12.836], [4.353, 1.982, 8.374], [0.433, 1.247, 6.312], [5.031, 0.62, 6.264], [8.786, 10.09, 6.701], [9.838, 9.899, 12.205], [5.064, 8.568, 10.618], [3.737, 8.721, 12.752], [1.553, 7.498, 9.205], [9.752, 8.802, 6.438], [9.444, 0.815, 5.85], [1.853, 4.984, 5.873], [3.331, 3.136, 13.605], [10.396, 5.109, 10.512], [4.904, 9.469, 13.712], [0.752, 9.553, 12.798], [2.901, 2.548, 15.062], [7.762, 9.23, 14.369], [6.564, 2.782, 10.141], [0.121, 3.906, 9.442], [8.699, 10.322, 8.317], [7.525, 8.313, 9.618], [6.42, 4.774, 11.559], [0.426, 4.155, 14.447], [0.343, 6.554, 9.846], [1.603, 1.86, 10.034], [2.088, 3.343, 7.807], [2.476, 2.034, 12.616], [8.346, 9.751, 9.79], [5.024, 2.946, 9.519], [8.826, 4.827, 10.91], [5.49, 0.208, 12.872], [5.295, 6.881, 6.838], [3.47, 9.114, 18.874], [7.753, 0.564, 24.506], [7.425, 9.314, 22.692], [4.565, 5.54, 20.22], [7.548, 0.413, 19.119], [0.524, 7.593, 20.785], [10.194, 0.568, 24.455], [4.896, 9.32, 22.496], [3.013, 6.386, 19.461], [3.488, 3.029, 16.998], [1.062, 4.064, 22.981], [2.502, 4.062, 24.508], [4.943, 7.568, 24.454], [8.898, 5.814, 24.081], [0.95, 4.139, 20.907], [7.753, 4.064, 24.51], [2.175, 2.314, 22.693], [0.115, 2.381, 20.25], [7.082, 7.53, 19.059], [6.677, 7.635, 17.15], [7.333, 0.975, 12.525], [6.17, 0.481, 20.88], [2.503, 0.563, 24.507], [9.134, 0.883, 20.212], [6.048, 9.474, 18.836], [0.686, 9.732, 18.654], [7.425, 2.315, 22.694], [3.647, 5.813, 24.082], [3.648, 9.312, 24.081], [6.312, 4.065, 22.982], [5.885, 5.761, 18.755], [10.35, 5.736, 20.135], [10.236, 9.442, 20.365], [2.175, 9.314, 22.693], [5.276, 3.572, 16.545], [5.73, 7.572, 20.696], [3.624, 1.11, 17.575], [1.269, 2.137, 18.65], [6.371, 5.189, 14.208], [6.065, 4.04, 20.898], [8.726, 8.547, 15.398], [3.674, 0.753, 20.414], [5.034, 2.305, 20.342], [1.062, 0.564, 22.982], [8.899, 2.314, 24.083], [10.194, 4.069, 24.451], [10.148, 2.321, 22.497], [8.401, 6.162, 19.779], [7.753, 7.564, 24.507], [1.063, 7.564, 22.979], [8.898, 9.314, 24.082], [2.502, 7.562, 24.505], [10.147, 9.323, 22.496], [10.146, 5.822, 22.496], [4.752, 9.469, 20.384], [2.183, 4.605, 16.925], [8.553, 8.96, 19.355], [2.264, 6.537, 17.573], [2.175, 5.812, 22.693], [2.315, 0.419, 18.918], [6.312, 7.564, 22.981], [1.068, 0.512, 20.859], [6.312, 0.563, 22.981], [9.5, 3.738, 19.319], [7.425, 5.813, 22.695], [10.194, 7.569, 24.452], [3.973, 3.682, 19.362], [3.648, 2.313, 24.083], [4.897, 2.319, 22.499], [4.943, 4.068, 24.454], [4.944, 0.565, 24.453], [4.896, 5.822, 22.498], [1.87, 8.642, 14.444], [2.767, 4.614, 13.36], [8.156, 0.555, 17.291], [3.988, 9.636, 15.037], [0.835, 10.482, 15.36], [10.071, 9.555, 16.739], [10.343, 4.225, 16.657], [0.508, 1.734, 14.199], [1.353, 7.994, 16.555], [8.002, 4.343, 16.863], [1.227, 6.682, 13.902], [0.347, 5.937, 18.256], [9.7, 2.332, 15.831], [7.596, 2.242, 15.919], [4.776, 8.922, 16.976], [6.502, 2.167, 18.929], [5.996, 5.689, 16.231], [4.051, 6.918, 16.63], [7.455, 4.19, 18.993], [7.549, 0.374, 14.551]]}, "structure_after_r2SCAN": {"cell_angstrom": [10.5, 10.5, 30.0], "elements": "O Si O Si O O O Si Si Si Si O O O O O O O Si O O O O O O O O Si Si O O O Si Si Si Si O O O O O Si O Si Si O O Si O O O Si Si Si O O Si O O O O O O O O O O Si Si O O Si O O O Hf Hf O O O O Hf Hf O O Hf O O O Hf Hf O Hf O O O O O O Hf Hf Hf O Hf Hf O O O O O O O O O Hf Hf Hf O O O O Hf Hf O O O Hf O O Hf O Hf Hf O Hf O O O O Hf O O O O Sm O O O O Dy Dy Sm O O O O O Sm Sm O Dy O Dy O", "tags": "00011100100010000111001100100010110000110000111000011111110011111011111012211122112222122111112111222211121111111112222122222211112121212212222211111111111111111111", "positions_angstrom": [[5.39, 8.342, 6.124], [2.246, 3.444, 6.208], [2.34, 6.485, 8.192], [3.593, 9.019, 11.088], [0.715, 4.868, 11.83], [6.176, 8.708, 14.191], [1.194, 2.421, 5.49], [0.856, 8.887, 6.706], [7.407, 4.282, 10.338], [4.861, 2.137, 6.822], [2.404, 6.354, 6.563], [0.125, 1.775, 7.815], [9.737, 9.538, 10.574], [1.341, 10.381, 6.269], [5.27, 7.155, 8.44], [6.27, 3.005, 6.834], [5.158, 4.375, 8.683], [3.991, 2.742, 10.711], [2.836, 1.641, 11.032], [4.861, 3.267, 13.25], [3.773, 2.955, 5.915], [7.704, 4.504, 8.718], [9.386, 1.08, 12.421], [7.317, 2.957, 13.172], [3.962, 6.274, 6.194], [1.108, 8.76, 8.304], [2.482, 8.069, 10.407], [6.443, 4.4, 7.687], [5.823, 9.786, 6.738], [7.312, 9.922, 6.149], [7.426, 0.264, 10.589], [1.628, 7.661, 5.968], [6.215, 4.183, 13.011], [1.181, 5.217, 13.362], [0.986, 2.712, 8.795], [5.941, 8.342, 9.295], [6.418, 5.698, 6.695], [5.719, 9.681, 8.366], [3.272, 0.094, 10.875], [8.42, 9.25, 12.74], [4.353, 1.982, 8.374], [0.433, 1.247, 6.312], [5.031, 0.62, 6.264], [8.786, 10.09, 6.701], [9.792, 9.998, 12.129], [5.064, 8.576, 10.61], [3.738, 8.75, 12.707], [1.553, 7.498, 9.205], [9.752, 8.802, 6.438], [9.444, 0.815, 5.85], [1.853, 4.984, 5.873], [3.3, 3.177, 13.592], [10.386, 5.115, 10.488], [4.879, 9.577, 13.618], [0.718, 9.84, 12.791], [2.861, 2.569, 15.037], [7.747, 9.274, 14.242], [6.568, 2.786, 10.173], [0.121, 3.906, 9.442], [8.699, 10.322, 8.317], [7.527, 8.289, 9.604], [6.37, 4.841, 11.495], [0.355, 4.26, 14.393], [0.336, 6.565, 9.839], [1.598, 1.868, 10.034], [2.088, 3.343, 7.807], [2.487, 2.068, 12.592], [8.336, 9.732, 9.766], [5.03, 2.946, 9.514], [8.816, 4.846, 10.906], [5.449, 0.295, 12.751], [5.295, 6.881, 6.838], [3.5, 9.089, 18.792], [7.758, 0.557, 24.38], [7.43, 9.307, 22.567], [4.586, 5.532, 20.12], [7.582, 0.394, 19.003], [0.556, 7.59, 20.681], [10.198, 0.562, 24.33], [4.901, 9.314, 22.371], [3.04, 6.372, 19.368], [3.426, 3.031, 16.982], [1.067, 4.057, 22.856], [2.507, 4.056, 24.382], [4.948, 7.562, 24.329], [8.903, 5.807, 23.956], [0.96, 4.136, 20.783], [7.758, 4.057, 24.384], [2.18, 2.307, 22.568], [0.172, 2.391, 20.083], [7.11, 7.515, 18.961], [6.735, 7.624, 17.06], [7.274, 1.088, 12.385], [6.208, 0.484, 20.758], [2.508, 0.556, 24.382], [9.194, 0.883, 20.041], [6.098, 9.448, 18.769], [0.746, 9.706, 18.55], [7.43, 2.309, 22.569], [3.652, 5.807, 23.957], [3.653, 9.306, 23.956], [6.317, 4.059, 22.857], [5.894, 5.768, 18.656], [10.368, 5.744, 20.031], [10.281, 9.44, 20.238], [2.18, 9.307, 22.568], [5.196, 3.614, 16.506], [5.758, 7.558, 20.603], [3.7, 1.071, 17.474], [1.408, 2.159, 18.547], [6.351, 5.281, 14.135], [6.081, 4.022, 20.772], [8.677, 8.551, 15.275], [3.717, 0.743, 20.3], [5.074, 2.287, 20.205], [1.066, 0.557, 22.856], [8.904, 2.308, 23.958], [10.198, 4.063, 24.326], [10.152, 2.314, 22.372], [8.413, 6.142, 19.7], [7.758, 7.557, 24.381], [1.068, 7.558, 22.854], [8.903, 9.307, 23.956], [2.507, 7.556, 24.38], [10.152, 9.316, 22.37], [10.151, 5.816, 22.371], [4.781, 9.453, 20.279], [2.144, 4.63, 16.858], [8.618, 8.939, 19.196], [2.271, 6.541, 17.482], [2.18, 5.806, 22.567], [2.37, 0.388, 18.808], [6.317, 7.557, 22.856], [1.107, 0.511, 20.731], [6.317, 0.557, 22.855], [9.553, 3.726, 19.123], [7.43, 5.806, 22.57], [10.199, 7.562, 24.327], [3.992, 3.664, 19.249], [3.653, 2.306, 23.958], [4.902, 2.313, 22.373], [4.948, 4.061, 24.329], [4.948, 0.559, 24.328], [4.901, 5.816, 22.372], [1.846, 8.708, 14.385], [2.73, 4.657, 13.371], [8.12, 0.473, 17.158], [3.967, 9.835, 14.923], [0.728, 10.506, 15.439], [9.995, 9.43, 16.72], [10.24, 4.365, 16.531], [0.447, 1.74, 14.147], [1.283, 7.946, 16.467], [7.929, 4.477, 16.78], [1.152, 6.758, 13.696], [0.335, 6.012, 18.171], [9.612, 2.445, 15.822], [7.457, 2.282, 15.859], [4.836, 9.007, 16.832], [6.556, 2.16, 18.783], [5.954, 5.71, 16.166], [4.032, 6.962, 16.506], [7.483, 4.202, 18.892], [7.537, 0.419, 14.398]]}, "notes_on_the_results": {"known_limit": "Where our DFT code holds a lanthanide's 4f shell in the core, it uses pslibrary's PAW files with an added f projector. That projector was set by agreement with VASP, so a repeat in VASP isn't wholly independent. "}, "run_times": ["melt and quench of 2 cells with the learned potential PET-MAD, 64 runs (164 atoms): 3,714 to 6,602 s each on 4 vCPUs (AMD EPYC).", "r²SCAN relaxation in our DFT code, 128 runs (164 atoms): 125 to 1,239 s each on 16 vCPUs (AMD EPYC, Intel Xeon).", "HSE06 single point in our DFT code, 4 runs (164 atoms): 522 to 854 s each on 16 vCPUs (AMD EPYC, Intel Xeon)."]}